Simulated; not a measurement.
{"formula": "Na2H4Te2O7", "space_group": "P-1", "property": "spin–orbit splittings at the band edges", "method": {"name": "r²SCAN with spin–orbit coupling", "program": "dft", "known_error": "In our tests on 11 semiconductors with no atom heavier than tellurium, r²SCAN's split-off energies were typically 5% under the measured ones (in Carrier and Wei, arXiv:cond-mat/0403409), while its gaps are usually too narrow, and its spin splittings have had only one test against measurement (Sakano et al., arXiv:1205.3005)."}, "notes": ["The bands, and so the gap, were made self-consistent with spin–orbit coupling, with no atom moved.", "The crystal has an inversion, which with time reversal keeps every level twofold, so no band's spins are split.", "Coordinates of k are in the reciprocal axes of the conventional cell.", "The remaining notes are on the crystal's structure and ground state.", "The gap in r²SCAN is typically 20 to 30% too narrow, by our tests."], "structure": {"cell": {"a": 5.6, "b": 6.142, "c": 11.624, "alpha": 93.19, "beta": 92.28, "gamma": 102.51}, "sites": [["Na", "2i", 0.1022, 0.2777, 0.0498], ["Na", "2i", 0.395, 0.7184, 0.4332], ["H", "2i", 0.0896, 0.3932, 0.8089], ["H", "2i", 0.226, 0.4679, 0.6392], ["H", "2i", 0.3025, 0.5856, 0.8629], ["H", "2i", 0.4483, 0.6578, 0.687], ["Te", "2i", 0.0455, 0.9884, 0.637], ["Te", "2i", 0.4552, 0.9343, 0.1375], ["O", "2i", 0.0338, 0.7405, 0.3232], ["O", "2i", 0.1497, 0.484, 0.8814], ["O", "2i", 0.2293, 0.0513, 0.5025], ["O", "2i", 0.2656, 0.9977, 0.9489], ["O", "2i", 0.3686, 0.5762, 0.6153], ["O", "2i", 0.3804, 0.1053, 0.7181], ["O", "2i", 0.4176, 0.2218, 0.1773]], "relaxed_in": "r²SCAN", "starting_structure": "a measured one from the Crystallography Open Database"}, "values": {"r²SCAN_gap_without_the_coupling_eV": 4.17, "r²SCAN_gap_with_the_coupling_eV": 4.12, "valence_top_at": "near k = (0.29, 0.42, −0.5)", "conduction_bottom_at": "near k = (−0.19, 0.46, 0.04)", "valence_spin_splitting_meV": 0, "valence_spin_splitting_coefficient_α_eV_Å": 0, "conduction_spin_splitting_meV": 0, "conduction_spin_splitting_coefficient_α_eV_Å": 0}, "ground_state": {"method": "r²SCAN", "program": "dft", "energy_above_hull_meV_per_atom": 0, "magnetic_order": "none"}, "notes_on_the_results": {"notes": ["Without the coupling, neither edge is a threefold level that lies clear of the other bands, so no split-off energy is given."]}, "run_times": {"this_property": ["r²SCAN+SOC single point with band energies (30 atoms, 24 k-points, with a search for the band edges over many further k-points): 35 s on 16 vCPUs (AMD EPYC)."]}}